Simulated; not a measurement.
{"formula": "CaPb2SnSe4", "space_group": "P2/m", "property": "refractive index and optical absorption", "method": {"name": "r²SCAN+rVV10 by independent particles, moved to HSE06's gap, without excitons, local fields, phonons or spin–orbit coupling", "program": "dft", "known_error": "In our test on PbTe, whose gap spin–orbit coupling nearly closes, this method falsely made it a solar cell of 28% efficiency."}, "notes": ["If p, d or f levels of Pb form a band edge, spin–orbit coupling mixes them, which can shrink the spread between polarisations.", "The remaining notes are on the crystal's structure and ground state.", "Without spin–orbit coupling, the gap in r²SCAN+rVV10 of a compound of Pb, Bi or Po can be far wider than the real one, as it is in PbTe and Bi₂Te₃.", "With spin–orbit coupling a gap in r²SCAN+rVV10 is usually too narrow, so it needn't be nearer the real one than the gap without."], "caution": "Some of these results are doubtful; see the notes after them.", "values": {"refractive_index_at_long_wavelengths": 3.86, "electronic_permittivity": 14.9, "refractive_index_at_589_nm": 4.36, "refractive_index_at_589_nm_by_polarisation": {"along b": 4.22, "at 48° from a": 4.28, "at 29° from c": 4.56}, "birefringence_at_long_wavelengths": 0.125, "birefringence_at_589_nm": 0.34, "abbe_number": null, "onset_of_direct_absorption_at_1_per_μm_eV": 0.74, "onset_above_band_gap_eV": 0.32, "onset_of_direct_absorption_at_10_per_μm_eV": 1.59, "direct_absorption_at_589_nm_per_μm": 30, "efficiency_of_an_ideal_solar_cell_0.5_μm_thick_by_direct_absorption_percent": 9.2}, "structure": {"cell": {"a": 7.42, "b": 4.27, "c": 7.425, "beta": 109.33}, "sites": [["Ca", "1a", 0, 0, 0], ["Pb", "1e", 0.5, 0.5, 0], ["Pb", "1g", 0.5, 0, 0.5], ["Sn", "1f", 0, 0.5, 0.5], ["Se", "2m", 0.2396, 0, 0.7491], ["Se", "2n", 0.2377, 0.5, 0.2437]], "relaxed_in": "r²SCAN+rVV10", "starting_structure": "a calculated one from the Alexandria database"}, "ground_state": {"method": "r²SCAN+rVV10", "program": "dft", "energy_above_hull_meV_per_atom": 26, "magnetic_order": "none"}, "notes_on_the_results": {"notes": ["Spin–orbit coupling takes much of HSE06's gap, so this spectrum, which lacks it, may be far from the real one.", "Every transition is moved up by 0.14 eV, which makes the least direct gap 0.47 eV, as in HSE06. The band gap in HSE06 is 0.42 eV, and without phonons nothing is absorbed between the two.", "The transition across r²SCAN+rVV10's least direct gap, at Γ, is allowed: its Kane energy 2|p|²/m is 1.43 eV, as a mean over polarisations.", "Some polarisation reaches 1 per μm at 0.60 eV, and at 0.80 eV all of them do, a spread of 0.21 eV. The first polarisation lies along b and the last at 34° from c, 90° apart.", "Up to 7 eV, the mean ε₂, smoothed by 0.1 eV, has a peak of 20 at 3.7 eV.", "Light of 589 nm lies above the direct gap, so the index there is the real part of a complex one, which we haven't tested and which can change fast with the wavelength. The mean index doesn't rise from 656 nm to 486, where it is 4.55 and 4.04, so it has no Abbe number.", "Sunlight (AM1.5G) offers 66.8 mA/cm² above the band gap of 0.42 eV, of which a film 500 nm thick on a mirror, with no reflection at its front, absorbs 60.1 by direct transitions. With only the radiative loss of a perfect absorber with that gap, a film's efficiency would be 9.2%.", "Spin–orbit coupling, which is left out, leaves little or no band gap, and may move the onsets too. A solar cell's efficiency could be far from this one.", "The onsets share the error of HSE06's gap. In our tests on 27 semiconductors to which it gave under 1 eV, HSE06 missed the measured gap by 0.2 eV on average."]}, "run_times": {"this_property": ["HSE06 single point with band energies, 2 runs (8 atoms, 80 k-points): 39 s (bands at 5 k-points) and 44 s (bands at 2 k-points) on 16 vCPUs (Intel Xeon).", "r²SCAN+rVV10 single point with independent-particle optics (8 atoms, 128 k-points, 104 bands, k·p interpolation between the k-points): 1.7 min on 4 vCPUs (Intel Xeon).", "r²SCAN+rVV10 single point with independent-particle optics (8 atoms, 128 k-points, 1 k-point for the optics, 16 empty bands): 51 s on 4 vCPUs (Intel Xeon).", "Together these used 32 vCPU-minutes."]}}